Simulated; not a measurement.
{"material": "amorphous Hf₄₈Al₂₈Si₂₄ oxide", "nominal_atomic_percent": {"Al": 9.79, "Hf": 16.78, "O": 65.03, "Si": 8.39}, "how_its_cells_were_made": "The learned potential PET-MAD-S 1.6 cooled 6 melts of about 102 atoms (starting temperature 4000 to 4500 K) at 88 to 99 K/ps, with its pressure corrected to DFT's, to 45% of their starting temperature, and then to 300 K in a few ps. VASP, in r²SCAN+rVV10 without spin, then relaxed each glass's atoms and volume at 0 K. Springs kept the hot anions from pairing. So fast a quench leaves more disorder than a real glass has, and the composition may really crystallise or unmix.", "cells": 6, "density": {"method": "The volume that VASP's r²SCAN+rVV10 gave after the learned potential's quench.", "known_error": "It was 4% from the measured density (root mean square) in 45 oxide glasses and dense films.", "g_per_cm3": 6.2}, "thermal_conductivity": {"method": "Calculated by the harmonic theory of Allen and Feldman, in r²SCAN+rVV10 without spin, by our plane-wave PAW DFT code. That relaxed each cell's atoms again at its volume, to 0.003 eV/Å, and found its force constants by perturbation theory, at 500 eV and Γ. They were interpolated to 4×4×4 wavevectors, with the long-ranged forces of the Born charges. A mode's diffusivity sums its couplings to the others by the heat flux, and we gave that sum's delta function a Gaussian's standard deviation of 1.3 meV, which is four spacings of the lower half of the modes. The modes have Bose–Einstein statistics, and the structure is frozen at every temperature. Anharmonicity, the long free paths of sound waves, any electrons' heat and a film's interfaces are left out.", "known_error": "It usually reads low, and it failed its check on films. For about 55 bulk oxide glasses at room temperature, it gave a median 0.8 of the measured value, and 0.65 to 1.1 for eight in ten. About a quarter of those were measured as diffusivities, which we multiplied by our own heat capacities. For 19 oxide and nitride films the median was 0.8 too, but that range was 0.5 to 1.6, and it predicted the changes between one laboratory's films no better than assuming none. In–Zn and In–Ga–Zn oxides read 0.45 to 0.75, and no oxide of Hf or Zr could be checked. Other temperatures are nearly unchecked, and the cold values can be much lower still, as Si₃N₄'s was at 100 K.", "numerical_tests": "In tests on three to fourteen oxide cells each, other k-points, a higher cutoff or HSE06 moved the value at 300 K by under 2%. Twice the atoms moved Al₂O₃'s by 2%, and SiO₂'s by −1 ± 8%. VASP's force constants, with our own sum, agreed within 3% in two cells.", "cautions": ["Some of these results are doubtful; see the notes after them."], "at_300_k_w_per_m_k": 0.765, "its_standard_error_over_the_cells": 0.01, "by_cell_at_300_k_w_per_m_k": {"1": 0.722, "2": 0.758, "3": 0.801, "4": 0.769, "5": 0.766, "6": 0.775}, "thermal_diffusivity_at_300_k_mm2_per_s": 0.327, "by_temperature_w_per_m_k": {"100 K": 0.345, "150 K": 0.496, "200 K": 0.613, "250 K": 0.7, "300 K": 0.765, "400 K": 0.85, "500 K": 0.9, "600 K": 0.931}, "notes_on_the_results": {"cautions": ["In cells 3 and 6, some interpolated modes away from Γ are imaginary, and are left out.", "In cell 6, halving or doubling the Gaussian changes the value at 100 K by 11%."]}}, "minimum_thermal_conductivity": {"method": "Cahill and Pohl's formula, for comparison, with the speeds of sound from Voigt's averages of VASP's r²SCAN+rVV10 elastic constants. For those a learned potential proposed how the ions follow a strain.", "known_error": "For about 75 oxides and nitrides, the value at 300 K was a median 1.0 times the measured one, and 0.7 to 1.6 for eight in ten. Such cells' Young's moduli average about a fifth under the measured ones, so the speeds are probably a tenth low.", "longitudinal_and_transverse_speeds_km_per_s": [5.31, 2.87], "at_300_k_w_per_m_k": 1.0, "at_high_temperature_w_per_m_k": 1.2}, "thermodynamics": {"method": "Our harmonic sums over the same r²SCAN+rVV10 modes of our DFT code, at constant volume.", "known_error": "They weren't checked against measurements. They leave out anharmonicity, expansion, the glass transition and the configurational entropy.", "heat_capacity_j_per_g_k": {"100 K": 0.141, "150 K": 0.22, "200 K": 0.285, "250 K": 0.337, "300 K": 0.377, "400 K": 0.433, "500 K": 0.467, "600 K": 0.489}, "vibrational_entropy_at_300_k_j_per_k_and_mole_of_atoms": 16.8, "zero_point_energy_mev_per_atom": 82.7}, "vibrations": {"method": "Our sums over the same harmonic r²SCAN+rVV10 modes and Allen–Feldman diffusivities of our DFT code, with the cells pooled. A participation ratio is 1 where all atoms share a mode's energy equally.", "known_error": "They weren't checked against measurements. In four cells of various glasses, VASP's wavenumbers agreed within about 5 cm⁻¹ (root mean square). So small a cell describes the lowest band poorly, and overstates a localised mode's participation ratio.", "columns": ["per cent of the modes", "their mean diffusivity in mm²/s", "per cent of the conductivity at 300 K", "their mean participation ratio at Γ", "per cent of the infrared intensity at Γ, by the Born charges of every cell"], "by_wavenumber_per_cm": {"0 to 100": [7.0, 0.563, 17.5, 0.17, 0.6], "100 to 200": [15.1, 0.353, 22.7, 0.29, 3.4], "200 to 300": [14.4, 0.317, 18.1, 0.41, 8.3], "300 to 400": [13.1, 0.306, 14.2, 0.38, 11.2], "400 to 500": [12.5, 0.29, 11.2, 0.36, 15.7], "500 to 600": [11.2, 0.268, 7.8, 0.32, 16.1], "600 to 700": [7.4, 0.262, 4.1, 0.27, 10.1], "700 to 800": [6.2, 0.222, 2.3, 0.19, 9.2], "800 to 900": [4.7, 0.178, 1.1, 0.13, 7.8], "900 to 1000": [4.5, 0.137, 0.6, 0.1, 7.8], "1000 to 1100": [2.7, 0.13, 0.3, 0.06, 6.8], "1100 to 1200": [1.0, 0.093, 0.1, 0.03, 2.6], "1200 to 1300": [0.1, 0.031, 0.0, 0.02, 0.2]}}, "dielectric_response": {"method": "Perturbation theory in r²SCAN+rVV10 by our DFT code, on a shifted 2×2×2 mesh, with the ions' part from the harmonic modes at Γ. One soft mode can dominate that part in a cell, so these are medians over every cell.", "known_error": "These weren't themselves checked against measurements. In 356 oxide cells both constants were a median 2% above those of a method in VASP, whose static constant erred by about 25% against measured oxides. That one was 1.6 to 1.8 times too high for five of nine films with much La or Zr, and only 0.4 to 0.6 of the four highest measured constants, those of Nb₂O₅, SrTa₂O₆, LaLuO₃ and a bismuth borate.", "electronic_dielectric_constant": 3.42, "static_dielectric_constant": 11.7, "mean_born_charges_e": {"Al": 2.94, "Hf": 4.71, "O": -2.1, "Si": 3.45}}, "run_times": ["r²SCAN+rVV10 relaxation, perturbation theory with a field and Allen–Feldman sums in our DFT code, 6 runs (100 to 103 atoms): 556 to 686 s each on 16 vCPUs (AMD EPYC)."]}